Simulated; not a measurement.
{"formula": "YAgSnCl6", "space_group": "P-31c", "property": "Mössbauer parameters", "of": {"nucleus": "119Sn"}, "method": {"name": "r²SCAN+rVV10", "program": "dft", "known_error": "In our tests its isomer shifts missed 27 measured ones by 0.12 mm/s on average, and its splittings were typically a quarter off, and too large for tin(II)."}, "notes": ["The parameters are for atoms at rest. Velocities are for the γ ray of 23.87 keV. The splitting has the sign of eQVzz, for the excited level's tabulated quadrupole moment Q of −132 mb (Stone, IAEA, INDC(NDS)-0833, 2021).", "The isomer shift is against CaSnO₃ or SnO₂, from the density at the nucleus by a straight line that is fitted to the measured shifts of 27 sites. How well it ranks similar crystals hasn't been tested.", "Spin–orbit coupling is left out, which can move the gradients at and beside Sn. In our tests it moved some heavy elements' by next to nothing, and Bi's in Bi₂Se₃ by over half.", "The remaining notes are on the crystal's structure and ground state.", "r²SCAN+rVV10 puts Cu's and Ag's filled d levels too high, so such a compound's gap is typically 1 to 2 eV too narrow, and can close."], "values": {"sites": {"Sn": {"isomer_shift_mm_per_s": 4.37, "quadrupole_splitting_mm_per_s": -0.04, "Vzz_1e21_V_per_m2": 0.45, "asymmetry": 0, "Vzz_axis": "along c"}}}, "structure": {"cell": {"a": 6.776, "c": 12.376}, "sites": [["Ag", "2c", "1/3", "2/3", 0.25], ["Y", "2d", "2/3", "1/3", 0.25], ["Sn", "2b", 0, 0, 0], ["Cl", "12i", 0.0096, 0.3526, 0.627]], "relaxed_in": "r²SCAN+rVV10", "starting_structure": "a calculated one from the Alexandria database"}, "ground_state": {"method": "r²SCAN+rVV10", "program": "dft", "energy_above_hull_meV_per_atom": 37, "magnetic_order": "none"}, "notes_on_the_results": {"notes": ["By Löwdin's projections, Sn's valence shell holds 1.95 s and 1.25 p electrons, of which the p orbital along the axis of Vzz holds 0.41 electrons, and the two across it 0.42 each on average. These counts move charge from anions to cations, so they compare only between sites with like neighbours, and to about 0.03 electron. In our tests an imbalance of under 0.2 electron followed the gradient poorly. In a few test crystals an s electron was worth about +3.6 mm/s of shift, and a p electron −0.4."]}, "run_times": {"this_property": ["r²SCAN+rVV10 single point with electric field gradients (18 atoms, 75 k-points): 25 s on 4 vCPUs (Intel Xeon).", "r²SCAN+rVV10 single point (18 atoms, 75 k-points): 35 s on 4 vCPUs (Intel Xeon).", "Together these used 4.0 vCPU-minutes."]}}